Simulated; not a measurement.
{"formula": "PbZrV2O8", "space_group": "P-3m1", "property": "electric field gradients and quadrupole couplings", "method": {"name": "r²SCAN", "program": "dft", "known_error": "In our tests on 74 crystals, 83 quadrupole couplings of various elements lay typically 10% from the measured ones, and within 25% four times in five, though small ones can be far off."}, "notes": ["The gradients are for atoms at rest. Vzz is the tensor's principal value of largest size. A coupling is the size of eQVzz/h, for the isotope's tabulated quadrupole moment Q (Stone, IAEA, INDC(NDS)-0833, 2021). A site's number counts its element's sites in the structure's order.", "Spin–orbit coupling is left out, which can move the gradients at and beside Pb. In our tests it moved some heavy elements' by next to nothing, and Bi's in Bi₂Se₃ by over half.", "We haven't compared a gradient at Pb with measurement, so the known error doesn't cover it.", "The remaining notes are on the crystal's structure and ground state.", "In our tests on thirteen oxides of pentavalent V, the gap in r²SCAN was from 13% narrower than the measured one to 30% wider, and more often wider."], "structure": {"cell": {"a": 5.638, "c": 6.892}, "sites": [["Pb", "1a", 0, 0, 0], ["Zr", "1b", 0, 0, 0.5], ["V", "2d", "1/3", "2/3", 0.2288], ["O", "2d", "1/3", "2/3", 0.9924], ["O", "6i", 0.1644, 0.8356, 0.3078]], "relaxed_in": "r²SCAN", "starting_structure": "a calculated one from the Alexandria database"}, "values": {"sites": {"Pb": {"Vzz_1e21_V_per_m2": -27.0, "asymmetry": 0.0}, "Zr": {"Vzz_1e21_V_per_m2": -7.4, "asymmetry": 0.0, "isotope": "91Zr", "quadrupole_coupling_size_MHz": 31.5, "highest_NQR_line_MHz": 9.44}, "V": {"Vzz_1e21_V_per_m2": -0.59, "asymmetry": 0.0, "Vzz_axis": "along c (towards a neighbouring O)", "isotope": "51V", "quadrupole_coupling_size_MHz": 0.743, "highest_NQR_line_MHz": 0.159}, "O1": {"Vzz_1e21_V_per_m2": -0.46, "asymmetry": 0.0, "isotope": "17O", "quadrupole_coupling_size_MHz": 0.283, "highest_NQR_line_MHz": 0.085}, "O2": {"Vzz_1e21_V_per_m2": 2.31, "asymmetry": 0.2, "isotope": "17O", "quadrupole_coupling_size_MHz": 1.43, "highest_NQR_line_MHz": 0.426}}}, "ground_state": {"method": "r²SCAN", "program": "dft", "energy_above_hull_meV_per_atom": 32, "magnetic_order": "none"}, "notes_on_the_results": {"notes": ["By Löwdin's projections, V's d orbitals hold 3.26 electrons, and dxy + dx²−y² − (dxz + dyz)/2 − dz² is −0.17, with z along the axis of Vzz. These counts move charge from anions to cations, so they compare only between sites with like neighbours, and to about 0.03 electron. A positive imbalance makes Vzz more positive, but uneven p orbitals, which aren't counted, often outweigh it."]}, "run_times": {"this_property": ["r²SCAN single point with electric field gradients (12 atoms, 288 k-points): 16 s on 4 vCPUs (Intel Xeon).", "r²SCAN single point (12 atoms, 288 k-points): 17 s on 4 vCPUs (Intel Xeon).", "Together these used 2.2 vCPU-minutes."]}}